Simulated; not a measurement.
{"formula": "La2RhGa", "space_group": "P2_1/m", "property": "electric field gradients and quadrupole couplings", "method": {"name": "r²SCAN", "program": "dft", "known_error": "In our tests on 74 crystals, 83 quadrupole couplings of various elements lay typically 10% from the measured ones, and within 25% four times in five, though small ones can be far off."}, "notes": ["The gradients are for atoms at rest. Vzz is the tensor's principal value of largest size. A coupling is the size of eQVzz/h, for the isotope's tabulated quadrupole moment Q (Stone, IAEA, INDC(NDS)-0833, 2021). A site's number counts its element's sites in the structure's order."], "caution": "Some of these results are doubtful; see the notes after them.", "structure": {"cell": {"a": 6.331, "b": 3.978, "c": 8.92, "beta": 110.98}, "sites": [["La", "2e", 0.1878, 0.25, 0.4075], ["La", "2e", 0.7228, 0.25, 0.9522], ["Rh", "2e", 0.1125, 0.25, 0.7922], ["Ga", "2e", 0.6529, 0.25, 0.2871]], "relaxed_in": "r²SCAN", "starting_structure": "a calculated one from the Alexandria database"}, "values": {"sites": {"La1": {"Vzz_1e21_V_per_m2": 3.81, "asymmetry": 0.62, "isotope": "139La", "quadrupole_coupling_size_MHz": 19.0, "highest_NQR_line_MHz": 3.9}, "La2": {"Vzz_1e21_V_per_m2": -4.31, "asymmetry": 0.66, "isotope": "139La", "quadrupole_coupling_size_MHz": 21.5, "highest_NQR_line_MHz": 4.39}, "Rh": {"Vzz_1e21_V_per_m2": -13.2, "asymmetry": 0.56}, "Ga": {"Vzz_1e21_V_per_m2": 5.47, "asymmetry": 0.26, "Vzz_axis": "along b", "isotope": "69Ga", "quadrupole_coupling_size_MHz": 22.6, "highest_NQR_line_MHz": 11.4}}}, "ground_state": {"method": "r²SCAN", "program": "dft", "energy_above_hull_meV_per_atom": 39, "magnetic_order": "none"}, "notes_on_the_results": {"notes": ["By Löwdin's projections, Ga's p orbital along the axis of Vzz holds 0.67 electrons, and the two across it 0.80 each on average. These counts move charge from anions to cations, so they compare only between sites with like neighbours, and to about 0.03 electron. In our tests an imbalance of under 0.2 electron followed the gradient poorly.", "At La1, La2 and Rh, a coarser mesh of k-points may change the gradient by up to a quarter, or by 0.04 × 10²¹ V/m² where it is small."]}, "run_times": {"this_property": ["r²SCAN single point with electric field gradients, 2 runs (8 atoms): 21 s (864 k-points) and 31 s (1,890 k-points) on 16 vCPUs (AMD EPYC).", "r²SCAN single point (8 atoms, 432 k-points): 17 s on 16 vCPUs (AMD EPYC).", "Together these used 18 vCPU-minutes."]}}